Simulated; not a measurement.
{"formula": "BiMnCl6", "space_group": "C2", "property": "refractive index and optical absorption", "method": {"name": "r²SCAN+U+rVV10 by independent particles, moved to HSE06's gap, without excitons, local fields, phonons or spin–orbit coupling", "program": "dft", "known_error": "We have no test on magnets, and in our tests on 54 other crystals with direct gaps over 1.2 eV, it missed the refractive index measured below the gap by 3% on average."}, "notes": ["HSE06 can hold up moments and open a false gap in a compound that is really a metal, as many with one d electron or a mixed valence are.", "The onsets share the error of HSE06's gap. In our tests on 44 magnetic insulators of 3d metals, HSE06 missed the measured gap, mostly an edge of absorption, by 0.7 eV on average, and was usually too wide.", "Coordinates of k are in the reciprocal axes of the conventional cell.", "The remaining notes are on the crystal's structure and ground state.", "In our tests on five chlorides and bromides, the gap in r²SCAN with a U was up to 1.5 eV too narrow.", "r²SCAN+U+rVV10 can choose the wrong magnetic order, or give one to a crystal that really has none."], "caution": "Some of these results are doubtful; see the notes after them.", "structure": {"cell": {"a": 6.484, "b": 11.581, "c": 6.069, "beta": 108.86}, "sites": [["Bi", "2a", 0, 0, 0], ["Mn", "2a", 0, 0.3246, 0], ["Cl", "4c", 0.2165, 0.3208, 0.77], ["Cl", "4c", 0.2281, 0.1701, 0.2526], ["Cl", "4c", 0.2298, 0.4712, 0.256]], "relaxed_in": "r²SCAN+U+rVV10 (U = 1.7 eV on Mn)", "starting_structure": "a calculated one from the Open Quantum Materials Database"}, "values": {"refractive_index_at_long_wavelengths": 2.07, "electronic_permittivity": 4.29, "refractive_index_at_589_nm": 2.04, "refractive_index_at_589_nm_by_polarisation": {"nearly perpendicular to the ab plane": 1.87, "along b": 2.06, "at 4° from a": 2.18}, "birefringence_at_long_wavelengths": 0.159, "birefringence_at_589_nm": 0.312, "abbe_number": null, "onset_of_direct_absorption_at_1_per_μm_eV": 1.72, "onset_above_band_gap_eV": 0.13, "onset_of_direct_absorption_at_10_per_μm_eV": 2.74, "direct_absorption_at_589_nm_per_μm": 7.1, "efficiency_of_an_ideal_solar_cell_0.5_μm_thick_by_direct_absorption_percent": 21.0}, "ground_state": {"method": "r²SCAN+U+rVV10", "program": "dft", "energy_above_hull_meV_per_atom": 31, "magnetic_order": "ferromagnetic", "kind_of_order_is_decided_in_this_method": false}, "notes_on_the_results": {"notes": ["Every transition is moved up by 1.04 eV, which makes the least direct gap 1.70 eV, as in HSE06. The band gap in HSE06 is 1.59 eV, and without phonons nothing is absorbed between the two.", "The transition across r²SCAN+U+rVV10's least direct gap, at a point near k = (0.38, 0, −0.44), is weak: its Kane energy 2|p|²/m is 0.03 eV, as a mean over polarisations. The first transition at that point whose mean Kane energy is 1 eV or more lies 2.74 eV higher.", "Some polarisation reaches 1 per μm at 1.70 eV, and at 1.94 eV all of them do, a spread of 0.24 eV. The first polarisation lies along b and the last at 4° from a, 90° apart.", "Up to 9 eV, the mean ε₂, smoothed by 0.1 eV, has 7 peaks, of which the lowest in energy and the most prominent are 0.77 at 2.0 eV, 1.6 at 2.8 eV, 7.8 at 6.1 eV and 5.3 at 7.3 eV.", "Light of 589 nm lies above the direct gap, so the index there is the real part of a complex one, which we haven't tested and which can change fast with the wavelength. The mean index rises by 0.1446 from 656 to 486 nm, for an Abbe number of 7.0, which doesn't count, since the crystal absorbs at or near those wavelengths.", "Sunlight (AM1.5G) offers 25.8 mA/cm² above the band gap of 1.59 eV, of which a film 500 nm thick on a mirror, with no reflection at its front, absorbs 17.8 by direct transitions. With only the radiative loss of a perfect absorber with that gap, a film's efficiency would be 21.0%. That is as uncertain as the absorption near the edge.", "The shift exceeds the gap that it corrects, so the strength of the absorption near the edge is uncertain. Where that absorption is strong, the index is uncertain too, even at long wavelengths. In a magnet one shift for all transitions is crude, and those within an ion's own shell, which colour many such crystals, are missing. Local fields would lower the index and the absorption most for light polarised perpendicular to its layers. In our tests on four layered semiconductors, that index less the one within the layers was 0.2 to 0.6 too high, so a large birefringence may be half the real one, and a small one many times too small or of the wrong sign. If p, d or f levels of Bi form a band edge, spin–orbit coupling mixes them, which can brighten a weak or forbidden transition, though not one that parity forbids, and can shrink the spread between polarisations.", "The remaining notes are on the crystal's structure and ground state.", "The magnetic order is undecided, since the lowest states are too close to rank with confidence.", "The gap depends on the order: in r²SCAN+U+rVV10 and on the same k-points, another state, with opposed spins and no net moment, has a gap that is 0.11 eV wider."]}, "run_times": {"this_property": ["HSE06 single point with band energies (8 atoms, 36 k-points, bands at 9 k-points, spin-polarised): 56 s on 16 vCPUs (AMD EPYC).", "r²SCAN+U+rVV10 single point with independent-particle optics (8 atoms, 192 k-points, 83 bands, k·p interpolation between the k-points, spin-polarised): 45 s on 16 vCPUs (Intel Xeon).", "r²SCAN+U+rVV10 single point with independent-particle optics (8 atoms, 192 k-points, 1 k-point for the optics, 18 empty bands, spin-polarised): 77 s on 16 vCPUs (Intel Xeon).", "Together these used 47 vCPU-minutes."]}}